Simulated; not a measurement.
{"formula": "BaAgW2O8", "space_group": "P-1", "property": "Bader charges", "method": {"name": "r²SCAN, with Bader's analysis of the density", "program": "our DFT code", "known_error": "In our tests on over 100 crystals, our DFT code's and VASP's mean charges of an element differed by 0.01 e in the median, and by about 0.3 e at most, in perchlorates, where our DFT code's match a calculation with all the electrons."}, "notes": ["Sites are numbered by element in the order of the structure's list, and are given only where an element's atoms differ by 0.05 e or more.", "A Bader charge is not an oxidation state: in a salt it's usually smaller, and in an alloy it also counts how the atoms share the space.", "Our own script averages the atoms' charges, and gives any maximum of the density on a bond between two like atoms of a non-metal or metalloid to those atoms.", "The values leave out spin–orbit coupling.", "The remaining notes are on the crystal's structure and ground state.", "r²SCAN can choose the wrong magnetic order, or give one to a crystal that really has none."], "caution": "The crystal's structure or ground state is in some doubt; see the notes after the results.", "values": {"mean_charges_e": {"Ag": 1.06, "Ba": 1.71, "W": 3.07, "O": -1.11}, "charges_of_unlike_sites_e": {"O1": -1.2, "O2": -1.07, "O3": -1.05, "O4": -1.13}, "mean_basin_volumes_Å3": {"Ag": 18.2, "Ba": 26.0, "W": 9.3, "O": 15.1}}, "structure": {"cell": {"a": 4.965, "b": 6.244, "c": 6.738, "alpha": 108.26, "beta": 91.32, "gamma": 110.83}, "sites": [["Ag", "1a", 0, 0, 0], ["Ba", "1f", 0.5, 0, 0.5], ["W", "2i", 0.2476, 0.5222, 0.8453], ["O", "2i", 0.1355, 0.676, 0.1601], ["O", "2i", 0.2258, 0.7853, 0.797], ["O", "2i", 0.285, 0.3461, 0.5961], ["O", "2i", 0.3519, 0.3113, 0.0043]], "relaxed_in": "r²SCAN", "starting_structure": "a calculated one from the Alexandria database"}, "ground_state": {"method": "r²SCAN", "program": "our DFT code", "energy_above_hull_meV_per_atom": 40, "magnetic_order": "antiferromagnetic"}, "notes_on_the_results": {"notes": ["The remaining notes are on the crystal's structure and ground state.", "Without a U, the gap in r²SCAN of a compound with moments on an open d shell can be several times too narrow."]}, "run_times": {"this_property": ["Our DFT code, r²SCAN single point with Bader charges (24 atoms, 280 k-points, spin-polarised): 1.7 min on 16 vCPUs (AMD EPYC)."]}}